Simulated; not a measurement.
{"formula": "HfTiAl", "space_group": "P6_3/mmc", "property": "optical response and colour of a metal", "method": {"name": "r²SCAN", "program": "dft", "known_error": "In our tests on 21 metals, its reflectance near 633 nm missed the measured one by 4 percentage points in the median, but by 19 to 28 in copper, TiN and AuAl₂, and in an earlier test by 38 in VN."}, "notes": ["The spectrum is that of independent particles, without local fields or spin–orbit coupling. The free electrons' damping isn't calculated, but taken as 0.1 eV. The transitions between bands are smeared by 0.1 eV, and their lifetimes, which would smooth peaks and dips, are left out.", "A reflectance is a flat surface's at normal incidence, and the colour is that of its mirror reflection in daylight. They and ε are means over polarisations. The film is free-standing and has that mean ε, and the sunlight is AM1.5G. The sphere is far smaller than the wavelength, and a value for a range is a mean over photon energy. The dip is the lowest clear local minimum from 390 to 750 nm, and its place is only rough.", "The lowest plasmon is taken as the first energy at which ε₁ rises through zero with an ε₂ under 2, or under 5 if that zero is sharp. The strongest peak of energy loss can lie far higher. Over 8 eV ε₁ often grazes zero, so the plasmon can be many eV wide, and another zero could have counted. Its energy hasn't been tested against measurement."], "structure": {"cell": {"a": 4.646, "c": 5.81}, "sites": [["Hf", "2a", 0, 0, 0], ["Ti", "2c", "1/3", "2/3", 0.25], ["Al", "2d", "1/3", "2/3", 0.75]], "relaxed_in": "r²SCAN", "starting_structure": "a calculated one from the Open Quantum Materials Database"}, "values": {"unscreened_plasma_energy_of_free_electrons_eV": 3.51, "least_unscreened_plasma_energy_over_polarisations_eV": 3.23, "polarisation_of_plasmon_and_onset": "along c", "lowest_plasmon_eV": 16.74, "interband_onset_eV": null, "reflectance_percent": {"450 nm": 51, "550 nm": 52, "633 nm": 52, "650 nm": 53}, "permittivity_at_633_nm": {"ε1": 3.6, "ε2": 21}, "dip_in_reflectance": {"wavelength_nm": 420, "reflectance_percent": 48}, "interband_ε2": {"0.5 eV": 20, "0.75 eV": 17, "1 eV": 27, "1.25 eV": 28, "1.5 eV": 28, "2 eV": 21, "3 eV": 16, "5 eV": 7.4}, "colour_CIELAB": {"L*": 77, "a*": 0, "b*": 1, "C*": 1}, "sunlight_absorbed_by_an_opaque_piece_percent": 46, "daylight_through_a_10_nm_film_percent": 22, "width_of_hyperbolic_range_eV": 0.0, "absorption_of_a_small_sphere_in_water_um2_per_um3": {"400 to 700 nm": 13, "700 to 1350 nm": 4.3}, "mean_interband_ε2_from_800_to_2500_nm": 24}, "ground_state": {"method": "r²SCAN", "program": "dft", "energy_above_hull_meV_per_atom": 19, "magnetic_order": "none"}, "notes_on_the_results": {"notes": ["The free electrons' plasma energy is 3.51 eV (3.2 across c and 4.0 along c). The plasmon is given for light polarised along c, where the crystal conducts best. That polarisation's ε₁ first rises through zero at 0.78 eV, but with an ε₂ of 10 that is too damped to count as a plasmon. The lowest zero that is sharp, or has little loss, is the plasmon at 16.74 eV.", "Up to 8 eV, the mean ε₂ of the transitions between bands has local peaks of 29 at 1.4 eV and 9.4 at 6.7 eV. For light polarised along c, the ε₂ of the transitions between bands is already over 1 at 0.3 eV, the lowest energy that is looked at, so no onset is given. A clear window, in which it stays under 1 just above the plasmon, is looked for only where the plasmon lies under 5 eV.", "At 633 nm, depending on the polarisation, it reflects 54% across c and 50% along c, a contrast of 3 points by the unrounded values.", "The absorption of a small sphere of it in water has no strong, clear peak between 0.5 and 5 eV, but rises to 68 μm² per μm³ by 5 eV. The sphere's plasmon needs ε₁ near −3.5 and a small ε₂.", "From 5.96 eV to 6.74 eV, ε₁ is negative for one polarisation and positive for another, and that is the widest of several such stretches. But to count as hyperbolic it has to be larger in size than ε₂ in both, and no such range is 0.05 eV wide. Within that stretch it comes nearest at 6.59 eV, where ε is 1.9 + 9.8i across c and −1.6 + 8.8i along c."]}, "run_times": {"this_property": ["r²SCAN single point with independent-particle optics (6 atoms, 800 k-points, 53 empty bands, k·p interpolation between the k-points): 6.4 min on 4 vCPUs (Intel Xeon 6975P-C)."]}}